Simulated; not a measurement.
{"formula": "NbPd3", "space_group": "I4/mmm", "property": "core-level shift in X-ray photoemission", "of": {"line": "Nb 3d", "reference": "niobium, in space group 229"}, "method": {"name": "r²SCAN without spin–orbit coupling, with a core electron lifted to the Fermi level on one atom in a supercell of 36 atoms, and the valence electrons relaxed (ΔSCF). Our own script subtracts the reference crystal's result", "program": "VASP 6.6.1", "known_error": "In our tests on 43 lines of metals it missed the measured shifts by 0.3 eV on average, and Pd's and Pt's in intermetallics were about 0.6 too high."}, "notes": ["A positive shift is a higher binding energy than the reference's. The initial-state part is from the level's depth in the ground state, and the screening part is positive where the hole is screened less well than in the reference. Satellites, vibrations and surfaces are left out.", "The level's depth is from the crystal's own cell, and the screening part from two runs of the supercell with the same settings, with the hole and without. There the hole's atom is a species of its own, and the others may have softer PAW files.", "The reference was calculated at its measured structure."], "values": {"binding_energy_from_the_fermi_level_eV": 204.09, "binding_energy_shift_eV": 1.79, "initial_state_part_eV": 2.05, "screening_part_eV": -0.26, "counted_from": "the Fermi level", "reference_counted_from": "the Fermi level"}, "structure": {"cell": {"a": 3.901, "c": 8.027}, "sites": [["Nb", "2a", 0, 0, 0], ["Pd", "2b", 0, 0, 0.5], ["Pd", "4d", 0, 0.5, 0.25]], "relaxed_in": "r²SCAN", "starting_structure": "a measured one from the Crystallography Open Database"}, "ground_state": {"method": "r²SCAN", "program": "our DFT code", "energy_above_hull_meV_per_atom": 0, "magnetic_order": "none"}, "run_times": {"this_property": ["VASP, r²SCAN ground state with its core levels, 2 runs: 19 s (1 atom, 23×23×23 k-mesh) and 2.4 min (4 atoms, 3,456 k-points) on 16 vCPUs (AMD EPYC).", "VASP, r²SCAN ΔSCF core-level binding energy from a ground state and a core-hole run, 2 runs: 6.0 min (36 atoms, 45 k-points) and 7.2 min (27 atoms, 4×4×4 k-mesh) on 16 vCPUs (AMD EPYC).", "Together these used 4.2 vCPU-hours.", "Its runs, timed or not, include those on its reference."]}}